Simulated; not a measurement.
{"formula": "Ca4Si2O7F2", "space_group": "P2_1/c", "property": "point defect", "of": {"defect": "Cl on O's site", "site": ["O", "4e", 0.3024, 0.5447, 0.8374]}, "method": {"name": "HSE06 supercell at one k-point, with the atoms held where r²SCAN left them after a search in PBEsol, and corrected for its size", "program": "VASP 6.6.1, with our DFT code for the band gap and the permittivities, and pydefect 0.10.1 for the correction"}, "notes": ["Only the nearest neighbours are listed, so longer bonds may be left out.", "The remaining notes are on the crystal's structure and ground state.", "The gap in r²SCAN is typically 20 to 30% too narrow, by our tests."], "caution": "Some of these results are doubtful; see the notes after them.", "structure": {"cell": {"a": 7.524, "b": 10.527, "c": 10.88, "beta": 109.5}, "sites": [["Ca", "4e", 0.0296, 0.0847, 0.3159], ["Ca", "4e", 0.1639, 0.6326, 0.586], ["Ca", "4e", 0.3298, 0.1351, 0.9239], ["Ca", "4e", 0.4703, 0.5964, 0.2007], ["Si", "4e", 0.227, 0.194, 0.6326], ["Si", "4e", 0.3477, 0.6918, 0.8778], ["O", "4e", 0.0887, 0.2358, 0.4904], ["O", "4e", 0.2184, 0.0467, 0.67], ["O", "4e", 0.2291, 0.2187, 0.2559], ["O", "4e", 0.2209, 0.7195, 0.2599], ["O", "4e", 0.3024, 0.5447, 0.8374], ["O", "4e", 0.3612, 0.7324, 0.0242], ["O", "4e", 0.4363, 0.2292, 0.6209], ["F", "4e", 0.0748, -0.0005, 0.8968], ["F", "4e", 0.4274, 0.505, 0.6003]], "relaxed_in": "r²SCAN", "starting_structure": "a measured one from the Crystallography Open Database"}, "values": {"host_band_gap_eV": 6.45, "stable_charges": [1, -1], "transition_levels": [{"charges": "+1/-1", "above_valence_band_eV": 5.21, "below_conduction_band_eV": 1.24}]}, "ground_state": {"method": "r²SCAN", "program": "our DFT code", "energy_above_hull_meV_per_atom": 0, "magnetic_order": "none"}, "notes_on_the_results": {"notes": ["Charges from +1 to −1 were calculated, in a supercell of 120 atoms whose images lie 11.0 Å apart. There, at one mean-value k-point, away from Γ, VASP relaxed 13 defect structures with PBEsol, and then, with r²SCAN, the best at each charge that the defect held. A relaxation stops, often at its first step in the second functional, once it is predicted to gain under 4 meV more in the first or 8 meV in the second, and that gain is counted. One that runs out of steps may have up to 50 meV left. The size correction (after Kumagai and Oba) uses a static permittivity of 7.8 to 9.0 by axis. Of three sites it is on the one that is lowest at a charge of +1, by 0.57 and 1.86 eV in PBEsol. Its other charges were started only there, and on another site its levels may differ. Of the seven sites that O has, only three were calculated.", "VASP then ran HSE06 on three of the defect's structures and on the perfect cell, with the atoms held. Those are the states that were stable in r²SCAN or might become so, and the hybrid hasn't tested any other charge. The valence-band top is the perfect cell's highest level, moved by r²SCAN's step from its k-point to the true top, and the gap of 6.5 eV is HSE06's by our DFT code.", "As the Fermi level rises through the gap, the defect's charge goes from +1 to −1. (+1/−1) lies 5.21 eV above the valence-band top and 1.24 eV below the conduction-band bottom. It takes more than one electron at once (negative U), and there the charge 0 lies 0.36 eV higher.", "Counting from the valence-band top, the study from r²SCAN's energies, in the same gap, has (+1/−1) at 5.14 eV.", "At a charge of +1, it has 1 Si at 2.13 Å and 3 Ca at 2.75 to 3.06 Å, where O had 1 Si at 1.61 Å and 2 Ca at 2.41 Å, and lies 0.9 Å off the site. At a charge of −1, it has 3 Ca at 2.64 to 2.73 Å, 3 Si at 2.74 to 3.05 Å and 7 O at 2.79 to 3.15 Å, where O had 1 Si at 1.61 Å, 2 Ca at 2.41 Å and 2 O at 2.76 to 2.91 Å, and lies 1.6 Å off the site.", "HSE06 often makes so wide a gap too narrow, by a few tenths of an eV or, in the widest, by over 2 eV, so levels may lie further from one edge or both than is given, and one just inside the true gap may be missed."], "on_the_method": {"known_error": "Twenty donors' levels were 0.13 eV from measured ones on average, but the eight deeper than 0.1 eV were 0.3 off and the worst 1.2."}}, "run_times": {"this_property": ["Our DFT code, r²SCAN single point (60 atoms, 20 k-points): 13 s on 16 vCPUs (AMD EPYC).", "Our DFT code, HSE06 single point with band energies (60 atoms, 6 k-points, bands at 1 k-point): 3.2 min on 32 vCPUs (AMD EPYC).", "Our DFT code, r²SCAN single point with band energies (60 atoms, 24 k-points, bands at 4 k-points): 23 s on 16 vCPUs (AMD EPYC).", "Our DFT code, r²SCAN DFPT Γ-point phonons, permittivity and Born charges with their ground state (60 atoms, 20 k-points, further k-points of its own for the field's response): 6.3 min on 16 vCPUs (AMD EPYC).", "pydefect, finite-size charge corrections, 14 runs: 2 to 3 s each on 4 vCPUs, summing to 32 s.", "Its runs, timed or not, include those on the perfect crystal, and the semilocal search for the defect's structures."]}}